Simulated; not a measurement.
{"formula": "FrMgPO4·6H2O", "space_group": "F-43m", "property": "refractive index and optical absorption", "method": {"name": "r²SCAN by independent particles, moved to HSE06's gap, without excitons, local fields, phonons or spin–orbit coupling", "program": "dft", "known_error": "In our tests on 54 crystals with direct gaps over 1.2 eV, it missed the refractive index measured below the gap by 3% on average, while Abbe numbers were about a quarter too high, and absorption near the edge was often only half the measured."}, "notes": ["The onsets share the error of HSE06's gap. In our tests on 19 crystals other than halides to which it gave over 6 eV, HSE06 missed the measured gap, mostly an edge of absorption, by 0.65 eV on average, and was usually too narrow.", "The remaining notes are on the crystal's structure and ground state.", "Nearly all the compounds of Fr from which the hull is built are copies of like elements' compounds, so a missing competing phase is likelier than usual.", "The gap in r²SCAN is typically 20 to 30% too narrow, by our tests."], "values": {"refractive_index_at_long_wavelengths": 1.51, "electronic_permittivity": 2.29, "refractive_index_at_589_nm": 1.52, "abbe_number": 79, "onset_of_direct_absorption_at_1_per_μm_eV": 7.58, "onset_above_band_gap_eV": 1.29, "onset_of_direct_absorption_at_10_per_μm_eV": 8.04, "direct_absorption_at_589_nm_per_μm": 0, "efficiency_of_an_ideal_solar_cell_0.5_μm_thick_by_direct_absorption_percent": 0.0}, "structure": {"cell": {"a": 10.033}, "sites": [["Fr", "4a", 0, 0, 0], ["Mg", "4c", 0.25, 0.25, 0.25], ["H", "48h", 0.1923, 0.1923, 0.5114], ["P", "4b", 0.5, 0.5, 0.5], ["O", "16e", 0.589, 0.589, 0.589], ["O", "24g", 0.0441, 0.25, 0.25]], "relaxed_in": "r²SCAN", "starting_structure": "a guess, made by putting other elements into another crystal's structure, with its cell estimated from like compounds, by learned potentials and a fit to DFT's volumes"}, "ground_state": {"method": "r²SCAN", "program": "dft", "energy_above_hull_meV_per_atom": 0, "magnetic_order": "none"}, "notes_on_the_results": {"notes": ["Every transition is moved up by 1.09 eV, which makes the least direct gap 6.31 eV, as in HSE06. The band gap in HSE06 is 6.29 eV, and without phonons nothing is absorbed between the two.", "The transition across r²SCAN's least direct gap, at Γ, is forbidden or nearly so: its Kane energy 2|p|²/m is under 0.01 eV. The first transition at that point whose mean Kane energy is 1 eV or more lies 1.54 eV higher.", "Direct absorption that is under 1 per μm, but can still matter in a thick piece, begins at the least direct gap of 6.31 eV.", "Up to 13 eV, the mean ε₂, smoothed by 0.1 eV, has peaks of 0.85 at 8.8 eV, 1.6 at 10.3 eV, 2.6 at 11.2 eV and 1.8 at 12.0 eV."]}, "run_times": {"this_property": ["HSE06 single point with band energies (25 atoms, 3×3×3 k-mesh, bands at 3 k-points): 17 s on 16 vCPUs (Intel Xeon).", "r²SCAN single point with independent-particle optics, 2 runs (25 atoms, 4×4×4 k-mesh): 9 s (1 k-point for the optics, 42 empty bands) and 43 s (62 empty bands, k·p interpolation between the k-points) on 4 vCPUs (AMD EPYC).", "Together these used 8.0 vCPU-minutes."]}}